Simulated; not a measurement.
{"formula": "AgMgInF6", "space_group": "P4_2nm", "property": "point defect", "of": {"defect": "F vacancy", "site": ["F", "4c", 0.1721, 0.1721, 0.4954]}, "method": {"name": "DD-RSH-CAM supercell at one k-point, with the atoms held where r²SCAN left them after a search in PBEsol, and corrected for its size", "program": "VASP 6.6.1, with our DFT code for the band gap and the permittivities, and pydefect 0.10.1 for the correction", "known_error": "Seven anion vacancies' levels were 0.2 eV from measured ones on average."}, "notes": ["Only the nearest neighbours are listed, so longer bonds may be left out.", "In our tests on seven alkali halides, DD-RSH-CAM's gap was within 0.45 eV of the measured one in five, and 0.8 and 1.3 eV too wide in the two fluorides. So this gap may be too wide, and levels may lie nearer one edge or both than is given.", "The remaining notes are on the crystal's structure and ground state.", "r²SCAN puts Cu's and Ag's filled d levels too high, so such a compound's gap is typically 1 to 2 eV too narrow, and can close."], "structure": {"cell": {"a": 5.036, "c": 9.84}, "sites": [["Ag", "2a", 0, 0, 0], ["Mg", "2a", 0, 0, 0.3309], ["In", "2a", 0, 0, 0.6697], ["F", "4c", 0.1721, 0.1721, 0.4954], ["F", "4c", 0.2102, 0.2102, 0.1954], ["F", "4c", 0.2222, 0.2222, 0.8083]], "relaxed_in": "r²SCAN", "starting_structure": "a calculated one from the Alexandria database"}, "values": {"host_band_gap_eV": 7.32, "stable_charges": [1, -1], "transition_levels": [{"charges": "+1/-1", "above_valence_band_eV": 5.22, "below_conduction_band_eV": 2.1}]}, "ground_state": {"method": "r²SCAN", "program": "our DFT code", "energy_above_hull_meV_per_atom": 39, "magnetic_order": "none"}, "notes_on_the_results": {"notes": ["Charges from +1 to −1 were calculated, in a supercell of 72 atoms whose images lie 10.1 Å apart. There, at one mean-value k-point, away from Γ, VASP relaxed ten defect structures with PBEsol, and then, with r²SCAN, the best at each charge that the defect held. A relaxation stops, often at its first step in the second functional, once it is predicted to gain under 4 meV more in the first or 8 meV in the second, and that gain is counted. One that runs out of steps may have up to 50 meV left. The size correction (after Kumagai and Oba) uses a static permittivity of 5.4 to 6.4 by axis. Of three sites it is on the one that is lowest at a charge of +1, by 0.15 and 0.18 eV in PBEsol. Its other charges were started only there, and on another site its levels may differ.", "VASP then ran DD-RSH-CAM on three of the defect's structures and on the perfect cell, with the atoms held. Those are the states that were stable in r²SCAN or might become so, and the hybrid hasn't tested any other charge. The valence-band top is the perfect cell's highest level, moved by r²SCAN's step from its k-point to the true top, and the gap of 7.3 eV is DD-RSH-CAM's by our DFT code. DD-RSH-CAM's share of exact exchange falls from 100% at short range to 43% at long range, which is the inverse of the crystal's electronic permittivity, and is half way between at 0.3 Å.", "As the Fermi level rises through the gap, the defect's charge goes from +1 to −1. (+1/−1) lies 5.22 eV above the valence-band top and 2.10 eV below the conduction-band bottom. It takes more than one electron at once (negative U), and there the charge 0 lies 0.13 eV higher.", "Counting from the valence-band top, the study from r²SCAN's energies, in HSE06's gap of 3.6 eV, has (+1/−1) at 2.29 eV. That puts (+1/−1) 1.31 eV below HSE06's conduction-band bottom.", "At a charge of +1, its nearest Mg (at first 2.03 Å away) moves about 0.25 Å outwards, its nearest In (at first 2.11 Å away) moves about 0.3 Å outwards, its nearest Ag (at first 2.34 Å away) moves about 0.1 Å inwards, and its nearest F (at first 2.45 Å away) moves about 0.75 Å inwards. At a charge of −1, one Ag atom nearby moves 1.3 Å towards the site, and then has 5 F at 2.52 to 3.06 Å, 1 In at 2.63 Å and 1 Mg at 3.00 Å."]}, "run_times": {"this_property": ["Our DFT code, r²SCAN DFPT permittivity and Born charges with their ground state (18 atoms, 64 k-points, further k-points of its own for the field's response): 20 s on 16 vCPUs (AMD EPYC).", "Our DFT code, RPA@r²SCAN dielectric matrix at one q-point with its ground state (18 atoms, 4 k-points, 1,041 empty bands, 150 eV screening cutoff): 46 s on 16 vCPUs (Intel Xeon).", "Our DFT code, DD-RSH-CAM single point (18 atoms, 75 k-points): 1.9 min on 16 vCPUs (Intel Xeon).", "Our DFT code, DD-RSH-CAM's screened stand-in single point with band energies (18 atoms, 75 k-points, bands at 1 k-point): 2.2 min on 16 vCPUs (Intel Xeon).", "Our DFT code, r²SCAN single point (18 atoms, 75 k-points): 11 s on 4 vCPUs (AMD EPYC).", "Our DFT code, HSE06 single point with band energies (18 atoms, 75 k-points, bands at 1 k-point): 77 s on 16 vCPUs (AMD EPYC).", "Our DFT code, r²SCAN single point with band energies (18 atoms, 64 k-points, bands at 4 k-points): 13 s on 4 vCPUs (AMD EPYC).", "Our DFT code, r²SCAN DFPT Γ-point phonons, permittivity and Born charges with their ground state (18 atoms, 64 k-points, further k-points of its own for the field's response): 54 s on 16 vCPUs (AMD EPYC).", "pydefect, finite-size charge corrections, 11 runs: 2 to 3 s each on 4 vCPUs (AMD EPYC), summing to 28 s.", "Its runs, timed or not, include those on the perfect crystal, and the semilocal search for the defect's structures."]}}